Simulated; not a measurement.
{"fragment": "Ir(CH2CHCH2)(CH2CHCH)", "formula": "IrC6H9", "face": "IrAl(110)", "about": "Part of a network of reactions for the thermal atomic layer deposition of IrAl on itself. The slab was cut from the crystal at rev-vdW-DF2's lattice (a = 3.006 Å), and is 6.5 Å thick, with its lowest 50% of atoms held and Al and Ir outermost. In rev-vdW-DF2 it had the lowest surface energy, by only 1 to 3%, of 8 endings of 5 low-index faces that aren't polar, each in its smallest cell, at chemical potentials midway between those of the film's equilibria with its two neighbouring solids. In rev-vdW-DF2's tests of this slab with Cl, CO and an adatom, a finer k-mesh than the energies' moved an energy of adsorption by up to 0.04 eV (2.2%), a wider cell (where the site was the same) by 0.02 eV (1.0%), and more held layers by 0.08 eV (4.1%), where the percentages are of those energies' mean size.", "method": "Plane-wave PAW DFT. rev-vdW-DF2 made the structures and vibrations, from starts that learned potentials proposed, and r²SCAN+rVV10, optB88-vdW and RPBE are single points on those structures. optB88-vdW is close kin to rev-vdW-DF2, so their agreement shows little, and RPBE has no dispersion, so it binds large fragments too weakly. A star marks what is adsorbed. Each fragment is alone in its cell on a clean face, where a film that grows is crowded and rough. Energies are electronic, with no zero-point energy unless they say so. The slab is Al32Ir32, with its lowest 32 atoms held, in a cell of 1.02 nm² by 25 Å, with a dipole correction. Its k-mesh is 2×2 shifted for structures and 3×3 for energies, which are extrapolated from a Gaussian smearing of 0.2 eV. Each energy had a search for lower electronic states. rev-vdW-DF2's also tested for a magnet, and the other methods have spin only where it found one. Free molecules and solids were relaxed in rev-vdW-DF2 too, in cells and meshes of their own, and each method has one cutoff for them and the slab. Atoms count as bonded within 1.22 times the sum of their covalent radii plus 0.1 Å, and hollows of different stacking aren't told apart. Wavenumbers are with the slab held still, so by the reduced mass the stretch of a bond to one of its atoms is too low, by up to about half where that atom is much the lighter.", "search": "The learned potential PET-MAD relaxed 112 starts, which were made by docking it at random sites. It then tried 96 changes to the lowest. Another learned potential relaxed 144 more starts. DFT relaxed 5 of the proposed structures.", "known_errors": ["Against 9 binding energies of H, O and small molecules on Ru, Rh and Ir, derived from measurements, the mean absolute error was 0.33 eV (29% of the mean size) in rev-vdW-DF2, 0.49 (43%) in r²SCAN+rVV10, 0.33 (29%) in optB88-vdW and 0.29 (25%) in RPBE. In rev-vdW-DF2, all of them were too strong. RPBE's error is mostly that of NH₃ and two alkanes, which it binds too weakly or not at all. In rev-vdW-DF2, 7 differences between them of over 0.2 eV (0.61 on average) were 25% off, and 100% had the right sign. So rev-vdW-DF2 missed our pass mark (0.2 eV and 25%, with differences under 50% off and 85% right in sign). Trends between faces are barely tested. No measured case had a halogen, a precursor or a large ligand, or was on Mo or a compound.", "In all 26 whole reactions that were checked against tabulated enthalpies (of metal halides, carbonyls and RuO₄), all four methods put the way from the gaseous precursor to the film too far uphill, by a mean 1.6 to 1.9 eV a molecule (47% to 57% of the mean size). Their spread doesn't show this error, and how it's shared among the steps is unknown.", "A random 75 early fragments were searched again, about three times as hard and from another seed. In rev-vdW-DF2 that found a state over 0.1 eV lower (3% of a mean formation energy) in 6 of them, by at most 0.8 eV. The larger ones among them had had about 50 to 65 starts on PET-MAD, where later ones have 112."], "first_starts_that_became_something_else_on_PET-MAD": {"Ir(CH2CHCH2)(CHCHCH)* + H*": 3, "IrH(CH2CHCH)2*": 2, "Ir(CH2CHCH2)(CH2CCH)* + H*": 1, "Ir(CH2CHCH)* + CH2CHCH2*": 1, "others": 1}, "formation_energy_eV": {"reaction": "Ir(solid) + 6 CH4(g) → Ir(CH2CHCH2)(CH2CHCH)* + 7.5 H2(g)", "rev-vdW-DF2": 4.98, "r²SCAN+rVV10": 5.38, "optB88-vdW": 4.99, "RPBE": 6.85, "range": "1.87 eV, 34% of their mean size (0.40 eV without RPBE)", "signs": "agree"}, "in_rev-vdW-DF2": {"bonded": "Ir to 2 Al and 2 Ir; C to 1 Ir (×3)", "bonds_to_the_slab_Å": {"Ir1–Al(s)": [2.42, 2.49], "Ir1–Ir(s)": [2.75, 3.0], "C10–Ir(s)": [2.11], "C12–Ir(s)": [2.32], "C14–Ir(s)": [2.2]}, "own_bonds_Å": {"Ir1–C2": 2.26, "Ir1–C5": 2.17, "C2–C5": 1.42, "Ir1–C7": 2.17, "C5–C7": 1.43, "Ir1–C10": 2.06, "C10–C12": 1.48, "C12–C14": 1.43}, "bader_charge_e": -1.04, "bader_charges_e": {"Ir1": -0.55, "C2": -0.12, "C5": -0.07, "C7": -0.11, "C10": -0.24, "C12": -0.12, "C14": -0.13}, "work_function_eV": {"clean": 5.22, "with_it": 4.22}, "d_band_centre_of_the_bonded_atoms_when_clean_eV": -1.69, "largest_move_of_a_slab_atom_Å": 0.18, "wavenumbers_cm-1": "65 77 82 116 125 138 141 225 324 335 378 391 412 445 533 550 609 727 769 801 868 878 889 907 920 933 946 972 1007 1042 1175 1177 1202 1203 1339 1375 1431 1452 1467 2945 2968 3001 3010 3023 3061 3085 3109 3118", "poses_and_their_eV_above_it_on_the_structures_mesh": [["Ir to 2 Al and 2 Ir; C to 1 Ir (×3)", 0.0], ["Ir to 2 Al and 2 Ir; C to 1 Ir (×3)", 0.12], ["Ir to 2 Al and 2 Ir; C to 1 Ir (×3)", 0.21], ["Ir to 2 Al and 2 Ir; C to 1 Ir (×2)", 0.44]], "structure_Å": "Ir1 0.00 0.00 1.77; C2 -1.90 0.53 2.87; H3 -2.70 1.13 2.43; H4 -2.21 -0.45 3.24; C5 -0.77 1.19 3.42; H6 -0.65 2.27 3.31; C7 0.29 0.36 3.89; H8 1.22 0.82 4.22; H9 0.05 -0.59 4.37; C10 1.92 -0.74 1.89; H11 2.05 -1.62 2.53; C12 3.09 0.17 1.98; H13 4.02 -0.29 2.33; C14 3.02 1.60 2.07; H15 2.05 2.05 2.32; H16 3.88 2.13 2.48; Al(s) -1.12 -1.35 -0.01; Al(s) 0.69 1.40 -0.08; Ir(s) -1.91 1.19 -0.22; Ir(s) 1.58 -1.18 -0.15; Ir(s) 3.35 1.22 -0.08"}, "run_times": ["a search for a fragment's poses with the learned potential PET-MAD (80 atoms): 501 s on 16 vCPUs (Intel Xeon).", "relaxations with a learned potential, and not DFT (80 atoms): 32 s on one shared H100.", "rev-vdW-DF2 relaxation of a slab, 6 runs (64 to 80 atoms): 18 to 300 s each on 16 vCPUs (AMD EPYC, Intel Xeon).", "rev-vdW-DF2 single point on a slab, with a search for lower electronic states, 3 runs (64 to 80 atoms): 13 to 222 s each on 16 vCPUs (AMD EPYC).", "r²SCAN+rVV10 single point on a slab, with a search for lower electronic states, 2 runs (64 to 80 atoms): 79 to 302 s each on 16 vCPUs (AMD EPYC, Intel Xeon).", "optB88-vdW single point on a slab, with a search for lower electronic states, 2 runs (64 to 80 atoms): 30 to 131 s each on 16 vCPUs (AMD EPYC, Intel Xeon).", "RPBE single point on a slab, with a search for lower electronic states, 2 runs (64 to 80 atoms): 19 to 27 s each on 16 vCPUs (AMD EPYC).", "rev-vdW-DF2 force constants of an adsorbate by finite differences in the DFT code, 3 runs (80 atoms): 413 to 1,820 s each on 16 vCPUs (AMD EPYC, Intel Xeon)."]}